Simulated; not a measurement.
{"formula": "CrTe2", "space_group": "Cmce", "property": "magnetic moments under pressure", "method": {"name": "r²SCAN+rVV10, from cells of slightly less and more volume with the shape and atoms relaxed, at 0 K", "program": "dft", "known_error": "In our tests of r²SCAN on three strongly magnetic metals, the net moment's fall with pressure was within 12% of the measured one in two of them, but three times too small in YFe₂, and in 29 crystals whose d ln m/d ln V was 1 or more, another meta-GGA found no magnetic order in half, and typically differed by a factor of two in the rest."}, "notes": ["Its molecules, chains or layers are only weakly bound to one another, so the modulus, and any slope per GPa, is rough.", "The values leave out spin–orbit coupling.", "The remaining notes are on the crystal's structure and ground state.", "r²SCAN+rVV10 can give a metal moments that are too large, or that the real one lacks, and can choose the wrong order.", "r²SCAN's large moments on Cr made several metals' volumes over 5% too large in our tests."], "caution": "Some of these results are doubtful; see the notes after them.", "values": {"log_moment_slope_with_log_volume": 0.44, "hydrostatic_bulk_modulus_GPa": 36.0}, "structure": {"cell": {"a": 3.831, "b": 6.601, "c": 12.615}, "sites": [["Cr", "4a", 0, 0, 0], ["Te", "8f", 0, 0.1663, 0.3769]], "relaxed_in": "r²SCAN+rVV10", "starting_structure": "a calculated one from the Alexandria database"}, "ground_state": {"method": "r²SCAN+rVV10", "program": "dft", "energy_above_hull_meV_per_atom": 33, "magnetic_order": "ferromagnetic", "kind_of_order_is_decided_in_this_method": false}, "notes_on_the_results": {"notes": ["With 2% less and more volume (steps of 0.02 in ln V), and the shape and atoms relaxed, in the same magnetic order, the pressure changes by +0.78 and −0.66 GPa, which is a bulk modulus of 36.0 GPa. Each 1% of volume changes a by 0.16%, b by 0.28% and c by 0.56%.", "The integral of the spin density's size, which is 1.28 μB per atom, changes by −0.91% when squeezed and by +0.85% when stretched, so d ln m/d ln V is 0.44. The net moment changes by −0.001 and +0.004 μB per formula unit.", "In this method a strain lowers the structure's energy, so it is mechanically unstable, and these results are for it with its symmetry kept.", "The remaining notes are on the crystal's structure and ground state.", "Another structure of this formula, one from the Materials Project in space group P-3m1, lies 15 meV per atom below the crystal.", "The magnetic order is undecided, since the lowest states are too close to rank with confidence."]}, "run_times": {"this_property": ["r²SCAN+rVV10 relaxation in a fixed cell, 8 runs (6 atoms, 600 k-points, spin-polarised): from 13 s (2 steps) to 68 s (3 steps) on 16 vCPUs, summing to 3.5 min."]}}